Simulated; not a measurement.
{"molecule": "MgMe2", "what": "The cross section and rate for the ionisation of dimethylmagnesium by electrons, with its polarisability, in the gas", "formula": "C2H6Mg", "ligands": {"Me": "methyl"}, "about": "Each species is calculated as one molecule in vacuum, in its lowest form found. Molecules are chosen to fill series, and some have never been made.", "series": ["The ions of MMe2, in the gas", "The ions of MgMeX, in the gas", "The ions of MgX2, in the gas", "The ions of MgMe₂₋ₙClₙ, in the gas", "The ions of MgMe₂₋ₙ(NH2)ₙ, in the gas", "The ions of MgMe₂₋ₙ(OH)ₙ, in the gas"], "method": {"structure": "The lowest form found of the neutral, a singlet, from starts that the learned potential OrbMol-v2 proposed. It was relaxed in ωB97X-D3(BJ), in PySCF.", "cross_section": "The binary-encounter-Bethe (BEB) model of Kim and Rudd (Phys. Rev. A 50, 3954), a formula with no fitted constant, on the binding and kinetic energies of Hartree–Fock orbitals from PySCF 2.15.1. Those are in def2-TZVP. The level with the largest share (98%) of the orbital that ωB97X-D3(BJ)'s ion lacks is moved to ωB97M-V's vertical ionisation energy, as is any that lies above that, and the others keep Hartree–Fock's energies, which are often too deep. The rates depend strongly on those levels, so they're rougher than the peak. It's the total over all the ions that a collision gives, but leaves out excitation followed by autoionisation. Orbitals of like energies are listed together. Atoms beyond Ne have that basis uncontracted, and SBKJC core potentials, after Huo and Kim (Chem. Phys. Lett. 319, 576). Ionisation from those cores is left out.", "on_G₀W₀'s_levels": "The same sum, on ωB97X-D3(BJ)'s orbitals in that basis, with their binding energies from PySCF's G₀W₀ (density-fitted, by analytic continuation), and with no level moved. Each estimates a band of the photoelectron spectrum, without spin–orbit coupling, though beyond about 20 eV a real band often breaks up into satellites. Levels that DFT puts deeper than 40 eV only keep DFT's energies, and are marked so. A level's make-up is Löwdin's, in the free atoms' orbitals.", "dipole_and_polarisability": "ωB97M-V without its VV10 term, in PySCF, with all electrons in x2c-TZVPPall and diffuse functions. The polarisability is the electronic part alone, from the dipole in small static fields."}, "checks_against_measurements": ["On 13 measured peak cross sections of main-group molecules (etchants, CO2 and halides of Si, Ga, Ge and Sn), BEB on Hartree–Fock's levels is off by a mean of 1.54 Å² (20.6%), and it misses the limits that were set beforehand (20% in values, 50% in their differences, and 85% of those with the right sign). Its mean signed error is -9.8%, and its largest is 3.71 Å². Its differences between related molecules are 38% off, and 10 of the 11 that are clearly not zero have the right sign. On those 13, BEB on G₀W₀'s levels is off by 22.7%, and misses the limits too. On 7 more (alcohols, oxides of nitrogen and C2H2), which are too few to judge, the two are off by 12.5% and 20.6%, or 16.1% and 19.5% with a rough value for SiMe4.", "The rates, and the cross sections away from the peak, aren't checked.", "On 240 measured photoelectron bands up to 20 eV, of 50 small closed-shell molecules with no metal (matched in order), G₀W₀ is off by a mean of 0.24 eV (1.6%) and at most 1.0 eV, which passes the limit of 3% that was set beforehand. On 58 measured first bands of closed shells, many with heavy atoms, G₀W₀ is off by a mean of 0.15 eV (1.3%) and at most 0.5 eV, which passes the limit of 3% that was set beforehand. Radicals' aren't checked.", "On 16 measured polarisabilities (of hydrides, halides, three metallocenes and OsO4), ωB97M-V is off by a mean of 0.31 Å³ (3.6%), which passes the limit of 6% that was set beforehand, as do its trends. It had no case like this one, so this counts as unchecked."], "vertical_ionisation_energy_eV": {"ωB97M-V": 8.77, "PBE0-D3(BJ)": 8.45, "r²SCAN-D4": 8.31, "B2GP-PLYP-D3(BJ)": 8.65, "CCSD(T)": 8.8}, "Hartree–Fock_orbitals_[binding_eV,kinetic_eV,electrons]": [[9.3, 25.5, 2, "moved to the ionisation energy"], [10.7, 20.2, 2], [13.9, 24.7, 8], [24.0, 31.9, 4], [303.9, 435.9, 4]], "BEB_cross_section_Å²": {"10 eV": 0.259, "12 eV": 0.868, "15 eV": 2.11, "20 eV": 4.52, "30 eV": 7.41, "50 eV": 9.36, "70 eV": 9.5, "100 eV": 8.92, "200 eV": 6.72, "500 eV": 3.79, "1000 eV": 2.26}, "its_peak": {"eV": 62, "Å²": 9.54}, "BEB_rate_coefficient_for_Maxwellian_electrons_m³_per_s": {"kT = 2 eV": {"value": 4.3e-16, "with_the_methods'_highest_and_lowest_ionisation_energies": [4.3e-16, 5.4e-16]}, "kT = 3 eV": {"value": 3e-15, "with_the_methods'_highest_and_lowest_ionisation_energies": [3e-15, 3.4e-15]}, "kT = 5 eV": {"value": 1.7e-14, "with_the_methods'_highest_and_lowest_ionisation_energies": [1.7e-14, 1.8e-14]}, "kT = 10 eV": {"value": 7.7e-14, "with_the_methods'_highest_and_lowest_ionisation_energies": [7.7e-14, 8.1e-14]}}, "on_G₀W₀'s_levels": {"G₀W₀_levels_[binding_eV,kinetic_eV,electrons,make-up]": [[8.9, 26.5, 2, "90% C 2p"], [10.3, 20.2, 2, "72% C 2p, 21% Mg 3s"], [13.2, 25.1, 8, "58% C 2p, 39% H 1s"], [21.1, 32.8, 4, "52% C 2s, 43% H 1s"], [278.0, 435.6, 4, "100% C 1s", "DFT's"]], "BEB_cross_section_Å²": {"10 eV": 0.209, "12 eV": 0.877, "15 eV": 2.36, "20 eV": 4.88, "30 eV": 8.0, "50 eV": 9.99, "70 eV": 10.1, "100 eV": 9.45, "200 eV": 7.09, "500 eV": 3.99, "1000 eV": 2.37}, "its_peak": {"eV": 62, "Å²": 10.2}, "BEB_rate_coefficient_for_Maxwellian_electrons_m³_per_s": {"kT = 2 eV": 4.5e-16, "kT = 3 eV": 3.2e-15, "kT = 5 eV": 1.8e-14, "kT = 10 eV": 8.3e-14}, "agreement": "Its first level, at 8.93 eV, is 2% above ωB97M-V's vertical ionisation energy. Its peak is 6% above that on Hartree–Fock's levels, and its rate at kT = 3 eV is 6% above theirs."}, "in_ωB97M-V": {"dipole_moment_D": 0.0, "mean_polarisability_Å³": 8.41}, "atoms_in_ωB97X-D3(BJ)_Å": "Mg 0.000 0.000 0.000; C 1.548 0.895 -1.073; H 1.417 0.785 -2.156; H 1.622 1.970 -0.872; H 2.524 0.461 -0.828; C -1.548 -0.895 1.073; H -1.826 -0.312 1.959; H -1.279 -1.897 1.427; H -2.457 -1.007 0.471", "run_times": ["ωB97X-D3(BJ) relaxations of a neutral species, with its vibrations, and its single points in four functionals and with spin–orbit coupling, and its ions at that structure, its Hartree–Fock orbitals and its dipole in small fields, in PySCF (9 atoms): 117 s on 4 vCPUs (AMD EPYC).", "ωB97X-D3(BJ) single points of a neutral and its cation, with the neutral's Hartree–Fock orbitals and G0W0 levels, in PySCF (9 atoms): 19 s on 4 vCPUs (Intel Xeon)."]}